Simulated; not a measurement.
{"formula": "YbCuSb", "space_group": "P6_3/mmc", "property": "Bader charges", "method": {"name": "r²SCAN, with Bader's analysis of the density", "program": "our DFT code", "known_error": "In our tests on over 100 crystals, our DFT code's and VASP's mean charges of an element differed by 0.01 e in the median, and by about 0.3 e at most, in perchlorates, where our DFT code's match a calculation with all the electrons."}, "notes": ["A Bader charge is not an oxidation state: in a salt it's usually smaller, and in an alloy it also counts how the atoms share the space.", "Our own script averages the atoms' charges, and gives any maximum of the density on a bond between two like atoms of a non-metal or metalloid to those atoms.", "Electrons between the atoms, as in an electride, count as an atom's unless the density has a maximum there.", "The values leave out spin–orbit coupling.", "The remaining notes are on the crystal's structure and ground state.", "r²SCAN binds trivalent Yb too weakly, by about 0.6 eV for each Yb atom beyond its usual error, and divalent YbCl₂ by 0.4, in our tests against measurement."], "caution": "The crystal's structure or ground state is in some doubt; see the notes after the results.", "values": {"mean_charges_e": {"Yb": 1.41, "Cu": -0.3, "Sb": -1.11}, "mean_basin_volumes_Å3": {"Yb": 17.1, "Cu": 17.7, "Sb": 32.1}}, "structure": {"cell": {"a": 4.425, "c": 7.892}, "sites": [["Yb", "2a", 0, 0, 0], ["Cu", "2c", "1/3", "2/3", 0.25], ["Sb", "2d", "1/3", "2/3", 0.75]], "relaxed_in": "r²SCAN", "starting_structure": "a calculated one from the Materials Project"}, "ground_state": {"method": "r²SCAN", "program": "our DFT code", "energy_above_hull_meV_per_atom": 0, "magnetic_order": "none"}, "notes_on_the_results": {"notes": ["The remaining notes are on the crystal's structure and ground state.", "r²SCAN puts ytterbium's filled 4f states too high, which often closes a gap. In that functional the crystal's electrons nearly fill whole bands, so the real one may well be a semiconductor.", "Spin–orbit coupling takes the ground state's density of states at the Fermi level from 0.25 to 1.57 per eV per atom. So large a change may come from a sharp peak, and is then unreliable."]}, "run_times": {"this_property": ["Our DFT code, r²SCAN single point with Bader charges (6 atoms, 847 k-points): 21 s on 4 vCPUs (AMD EPYC)."]}}